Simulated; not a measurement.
{"formula": "C10H12N6O4S2", "space_group": "P-1", "property": "effective masses", "method": {"name": "r²SCAN+rVV10 without spin–orbit coupling or phonons, as the bare bands' conductivity masses, averaged over each edge's carriers at 300 K", "program": "The DFT code and BoltzTraP2 26.3.1"}, "notes": ["A carrier's mass is the harmonic mean over directions.", "The distance to the next band is the least at one k-point, among the states within 0.1 eV of the edge.", "A density-of-states mass gives the effective density of states at 300 K, and can lie under the conductivity mass where a band isn't parabolic.", "Values are capped at 50 mₑ. A heavier mass is only rough, and the interpolation's noise can make it far too light.", "Coordinates of k are in the reciprocal axes of the conventional cell.", "The remaining notes are on the crystal's structure and ground state.", "In a crystal of molecules, the gap in r²SCAN+rVV10 was typically 35 to 45% narrower than by G₀W₀ in our tests."], "caution": "Some of these results are doubtful; see the notes after them.", "values": {"electron_mass_mₑ": 4.2, "electron_masses_by_direction_mₑ": {"at 2° from a": 1.9, "at 4° from [01−1]": 5.9, "at 16° from [011]": 50}, "electron_density_of_states_mass_mₑ": 4.9, "effective_density_of_conduction_states_at_300_K_per_cm3": 2.7e+20, "conduction_bottom_at": "near k = (0.5, 0.22, 0.26)", "distance_to_the_next_conduction_band_eV": 0.0, "hole_mass_mₑ": "over 50", "hole_masses_by_direction_mₑ": {"along [1−10]": 25, "at 16° from [11−1]": "over 50", "at 30° from a": "over 50"}, "hole_density_of_states_mass_mₑ": 16, "effective_density_of_valence_states_at_300_K_per_cm3": 1.7e+21, "valence_top_at": "near k = (0.21, −0.33, 0.22)", "distance_to_the_next_valence_band_eV": 0.2}, "structure": {"cell": {"a": 5.069, "b": 10.7, "c": 13.437, "alpha": 70.3, "beta": 87.66, "gamma": 83.18}, "sites": [["C", "2i", 0.0118, 0.2285, 0.2075], ["C", "2i", 0.0946, 0.0933, 0.2551], ["C", "2i", 0.0986, 0.5685, 0.3045], ["C", "2i", 0.2321, 0.3741, 0.586], ["C", "2i", 0.3119, 0.0364, 0.213], ["C", "2i", 0.3244, 0.9335, 0.9265], ["C", "2i", 0.3751, 0.8384, 0.5468], ["C", "2i", 0.3407, 0.251, 0.083], ["C", "2i", 0.4395, 0.1163, 0.1247], ["C", "2i", 0.4149, 0.199, 0.5224], ["H", "2i", 0.0105, 0.9662, 0.6768], ["H", "2i", 0.156, 0.7224, 0.7621], ["H", "2i", 0.1081, 0.0979, 0.9409], ["H", "2i", 0.1424, 0.4903, 0.0981], ["H", "2i", 0.1632, 0.6688, 0.0535], ["H", "2i", 0.2334, 0.765, 0.5743], ["H", "2i", 0.2733, 0.9367, 0.5045], ["H", "2i", 0.3829, 0.9315, 0.2498], ["H", "2i", 0.3931, 0.1316, 0.8631], ["H", "2i", 0.4717, 0.8467, 0.6152], ["H", "2i", 0.4351, 0.3163, 0.0144], ["H", "2i", 0.451, 0.6121, 0.5159], ["O", "2i", 0.1834, 0.8536, 0.9884], ["O", "2i", 0.2515, 0.1257, 0.5725], ["O", "2i", 0.4925, 0.6716, 0.1978], ["O", "2i", 0.4831, 0.4236, 0.2533], ["N", "2i", 0.0323, 0.5314, 0.6458], ["N", "2i", 0.132, 0.3064, 0.1226], ["N", "2i", 0.2235, 0.4989, 0.5829], ["N", "2i", 0.2158, 0.5739, 0.1035], ["N", "2i", 0.2686, 0.0651, 0.9038], ["N", "2i", 0.4133, 0.3243, 0.5281], ["S", "2i", -0.0014, 0.2853, 0.6682], ["S", "2i", 0.3524, 0.5568, 0.2122]], "relaxed_in": "r²SCAN+rVV10", "starting_structure": "a measured one from the Crystallography Open Database"}, "ground_state": {"method": "r²SCAN+rVV10", "program": "dft", "energy_above_hull_meV_per_atom": 220, "magnetic_order": "none"}, "notes_on_the_results": {"notes": ["Holes, whose edge lies at a point near k = (0.21, −0.33, 0.22): 24.7 mₑ along [1−10], 160 at 16° from [11−1] and 230 at 30° from a, with a harmonic mean of 58. Their density-of-states mass, with all bands and valleys, is 16.4 mₑ. At the edge's own wavevector, the next band lies 0.28 eV lower. Among the states within 0.1 eV of the edge, that vertical distance falls to about 0.20 eV.", "HSE06 puts the conduction bottom at zone-boundary point k = (0.5, 0.5, 0.5), so the electrons' masses may differ from these.", "HSE06 puts the valence top at zone-boundary point k = (0.5, 0, 0.5), so the holes' masses may differ from these.", "The remaining notes are on the crystal's structure and ground state.", "Its volume ends 8% smaller than in the measured structure from which it began. The calculation leaves out thermal and zero-point expansion."], "on_the_method": {"known_error": "We have no test on crystals of molecules or on bands as narrow as its electrons' and holes', whose masses depend strongly on the functional, and whose real carriers often hop as small polarons."}}, "run_times": {"this_property": ["r²SCAN+rVV10 single point with band energies, 6 runs (68 atoms, 16 k-points): from 17 s (bands at 50 k-points) to 2.0 min (bands at 320 k-points) on 16 vCPUs, summing to 6.6 min.", "BoltzTraP2, band interpolation and Boltzmann transport (68 atoms, 10 bands, 251 irreducible k-points): 4 s on 4 vCPUs (AMD EPYC).", "Together these used 1.8 vCPU-hours."]}}